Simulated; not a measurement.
{"formula": "Pd2ZrSe3", "space_group": "P2_1/m", "property": "one free layer's structure and bands, and the energy to peel it off the crystal", "method": {"name": "r²SCAN+rVV10", "program": "dft", "known_error": "In our tests its exfoliation energies lay within the wide scatter of measurements for three crystals and 35% under the one measurement for a fourth, and of gapless layers only graphene has been compared, whose work function it put 0.3 eV too low."}, "notes": ["The layer's values leave out spin–orbit coupling.", "The shortest contact between the crystal's layers is Se–Se.", "The layer was relaxed with about 14 Å of vacuum between its images, keeping its symmetry, and wasn't tested for distortions or unstable vibrations. Its cell is converged to about 0.3% by its stress, with any steps made between relaxations in fixed cells.", "The space group and the ground state are the bulk crystal's, as are the sizes of the errors in the later notes, though their warnings about the method hold for the layer too."], "values": {"exfoliation_energy_meV_per_Å2": 25.3, "exfoliation_energy_meV_per_atom": 93, "layer_band_gap_eV": 0.0, "layer_states_at_fermi_level_per_eV_per_atom": 0.73, "layer_work_function_eV": 5.49, "layer_magnetic_order": "none", "layer_thickness_between_outermost_nuclei_Å": 3.49, "layer_strain_when_freed_percent": {"least": -0.5, "greatest": -0.3}, "layer_spacing_in_the_crystal_Å": 5.92, "shortest_contact_between_layers_Å": 3.5}, "structure": {"free_layer": {"layer_group_in_its_standard_setting": "p2_1/m11", "cell": {"a": 3.85, "b": 11.395, "gamma": 90.0}, "columns": ["element", "x", "y", "height_Å"], "atoms": [["Pd", 0.75, 0.9662, -0.964], ["Pd", 0.25, 0.4168, -0.078], ["Pd", 0.75, 0.5833, 0.078], ["Pd", 0.25, 0.0338, 0.964], ["Zr", 0.75, 0.2099, -0.054], ["Zr", 0.25, 0.7902, 0.054], ["Se", 0.75, 0.7515, -1.745], ["Se", 0.25, 0.096, -1.643], ["Se", 0.75, 0.3944, -1.587], ["Se", 0.25, 0.6056, 1.587], ["Se", 0.75, 0.904, 1.643], ["Se", 0.25, 0.2485, 1.745]], "relaxed_in": "r²SCAN+rVV10"}, "bulk_crystal": {"cell": {"a": 6.89, "b": 3.859, "c": 9.899, "beta": 96}, "sites": [["Pd", "2e", 0.0796, 0.25, 0.4179], ["Pd", "2e", 0.5856, 0.25, 0.085], ["Zr", "2e", 0.2124, 0.25, 0.7073], ["Se", "2e", 0.5754, 0.25, 0.8203], ["Se", "2e", 0.7094, 0.25, 0.4867], ["Se", "2e", 0.9616, 0.25, 0.1621]], "relaxed_in": "r²SCAN+rVV10", "starting_structure": "a calculated one from the Alexandria database"}}, "ground_state": {"method": "r²SCAN+rVV10", "program": "dft", "energy_above_hull_meV_per_atom": 149, "magnetic_order": "none"}, "run_times": {"this_property": ["r²SCAN+rVV10 single point, 13 runs (12 atoms): from 8 s (75 k-points, cell with vacuum) to 89 s (770 k-points) on 16 vCPUs, summing to 10 min.", "r²SCAN+rVV10 relaxation in a fixed cell, 4 runs (12 atoms, 70 k-points, cell with vacuum): from 22 s (6 steps) to 37 s (7 steps) on 16 vCPUs (Intel Xeon), summing to 2.0 min.", "r²SCAN+rVV10 single point with band energies (12 atoms, 75 k-points, bands at 103 k-points, cell with vacuum): 26 s on 16 vCPUs (Intel Xeon).", "Together these used 3.3 vCPU-hours."]}}